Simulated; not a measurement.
{"material": "amorphous SiO₂/largely crystalline HfO₂ with an oxide layer of 75% Lu and 25% Pm", "family": "dipole layers between amorphous silica and largely crystalline hafnia", "design": {"dopant": "Pm", "codopant": "Lu", "share": 75}, "added_cations_1e14_per_cm2": {"Lu": 5.44, "Pm": 1.81}, "method": "Learned potentials made this structure. NEP89 quenched the two films, and PET-MAD relaxed them, and then, with every mass set to 25 u, melted the middle of the stack at 5000 K, held it at 3200 K for 4.5 ps, cooled it to 1400 K in 9 ps and then to 100 K, and relaxed it. r²SCAN in our DFT code at 500 eV (PAW, Γ point, dipole correction) then relaxed it for up to 12 steps, towards 0.12 eV/Å. Atoms tagged 0 stayed where the potentials put them, and those tagged 2 moved as one body. The undoped stacks' and crystalline oxides' values were calculated beforehand in our DFT code, with the same PAW files. A threshold shift is the vacuum step of a blank, which is the same stack with a layer of HfO₂, less this stack's. The learned potential is poor for open 4f shells, so it melted La in place of Pm, and only the DFT relaxation tells the two apart. There Pm is trivalent, with its 4f electrons held in the core, so their levels are left out of the gap.", "check_against_measurements": "This method missed its check: for six elements, differences between mean shifts were 0.32 V off, where 0.25 was allowed and predicting no change gives 0.44. That supports a large change's direction, and not its size. The other quantities are unchecked. No measured shift was compared for Lu. No measured shift was compared for Pm.", "limits": "There is no silicon channel, gate metal or fixed charge, and the layer was put at the interface by hand. The potentials have no explicit long-range electrostatics. PET-MAD's energies favour large dipoles more than r²SCAN's do, so it probably exaggerates differences between layers. The slab's free faces can set its gap. The melt's height is fixed by an assumed volume for each oxide, which the added thickness mostly repeats.", "note": "This is one small glass. Its step scatters from glass to glass by 0.6 to 1.2 V, depending on the layer, so only the mean of many is a prediction. A state's shares are as our DFT code divides it among the atoms, and another division would give other shares.", "caution": "Some of these results are doubtful; see the notes after them.", "zero_of_the_shifts": "The blank only adds HfO₂ to HfO₂, which should shift nothing, yet its vacuum step lies 0.26 ± 0.05 V from that of the stack with no layer, for an unknown cause. So the zero of these shifts is unsure by about that much, and those from the blank were mostly more negative than the measured ones.", "threshold_shift_of_all_cells_V": {"mean": -0.288, "standard_error": 0.068, "cells": 128, "mean_from_the_stack_with_no_layer": -0.024}, "r2SCAN": {"vacuum_step_hafnia_less_silica_eV": -2.48, "slab_gap_eV": 2.127, "highest_filled_state_shares": {"O": 0.94, "Si": 0.05, "Hf": 0.0, "Lu": 0.01, "Pm": 0.0}, "lowest_empty_state_shares": {"O": 0.41, "Si": 0.0, "Hf": 0.58, "Lu": 0.0, "Pm": 0.01}, "threshold_shift_V": 0.98, "largest_force_left_eV_per_angstrom": 1.697, "dopants": {"Lu": {"effective_coordination_number": 5.41, "oxygen_bond_angstrom": 2.223, "share_of_its_oxygens_on_Si": 0.5, "share_of_its_oxygens_on_Hf": 0.58}, "Pm": {"effective_coordination_number": 5.12, "oxygen_bond_angstrom": 2.358, "share_of_its_oxygens_on_Si": 0.0, "share_of_its_oxygens_on_Hf": 0.9}}, "Si_O_Si_bridges": 41, "oxygens_on_one_Si": 14, "O_O_bonds": 0}, "structure_from_the_learned_potentials": {"cell_angstrom": [10.5, 10.5, 29.0], "elements": "O Si O O O O Si O O O Si O O O Si O O Si O Si O Si O O O Si O Si Si O Si Si O O O O Si O O O O O Si O O O O O Si Si Si Si O O O O O O O O Si O O Si Si Si O O Si O Si O O Hf O Hf Hf Hf Hf O Hf O Hf Hf O O Hf O Hf O Hf O Hf O O Hf O O O Hf O Hf O O O O O O O O O O Hf O O O O O O O O O O O Hf Hf Hf O Hf O O Hf O O O O Hf O Hf O Hf O O O O Lu O O O O Pm Lu O O Lu O O O Lu O Pm Lu O Lu", "tags": "01010000100110100100010101110100001000111101111011010101101111101001001111221122122112121211222211111221222112212122211112221221111212111222212111111111111111111111", "positions_angstrom": [[2.121, 7.28, 5.214], [6.306, 8.396, 9.938], [10.264, 1.556, 7.949], [6.29, 8.701, 15.278], [2.691, 8.242, 7.703], [8.355, 8.876, 6.768], [4.831, 10.38, 6.098], [0.05, 10.174, 5.988], [3.94, 6.691, 16.095], [6.27, 8.581, 8.336], [0.687, 0.964, 6.725], [3.307, 0.617, 9.868], [1.216, 2.713, 10.122], [10.127, 7.461, 5.585], [0.321, 7.281, 11.219], [0.096, 8.623, 8.001], [5.405, 4.219, 6.364], [5.036, 5.583, 10.185], [1.073, 3.748, 7.554], [0.381, 2.865, 8.708], [3.674, 9.359, 5.519], [5.661, 2.91, 11.951], [3.021, 3.514, 5.691], [6.97, 3.054, 8.534], [0.8, 4.905, 5.23], [3.155, 7.098, 14.719], [8.424, 5.456, 13.19], [4.864, 2.25, 14.857], [0.868, 6.426, 5.798], [3.57, 6.105, 13.449], [1.425, 3.586, 5.978], [3.498, 0.993, 8.32], [4.831, 1.484, 5.623], [4.603, 10.494, 7.69], [5.34, 9.472, 10.783], [6.742, 6.724, 6.606], [9.913, 8.779, 6.538], [4.023, 2.496, 7.922], [5.404, 1.592, 11.059], [2.132, 4.138, 12.222], [7.802, 8.68, 10.468], [7.159, 2.805, 12.604], [6.857, 8.356, 6.85], [3.497, 5.869, 10.725], [10.034, 3.702, 12.063], [9.603, 3.786, 9.037], [5.343, 4.267, 11.123], [1.055, 6.288, 7.416], [2.691, 5.683, 12.128], [8.968, 4.974, 11.721], [1.317, 7.613, 8.306], [8.302, 8.804, 12.015], [0.813, 2.128, 5.575], [9.927, 8.488, 11.882], [2.126, 0.716, 7.468], [4.17, 3.419, 15.739], [0.93, 1.663, 12.612], [6.137, 9.443, 5.854], [8.573, 1.827, 10.345], [1.236, 7.548, 9.911], [4.408, 0.325, 10.994], [6.449, 2.169, 15.178], [6.359, 5.557, 15.288], [5.452, 5.758, 6.977], [8.154, 3.206, 9.537], [3.242, 7.932, 6.186], [4.287, 6.706, 6.37], [5.838, 6.96, 10.542], [4.372, 2.923, 6.379], [5.309, 5.519, 8.584], [1.036, 3.034, 11.723], [7.876, 4.407, 10.705], [10.452, 6.923, 19.518], [0.996, 0.365, 17.123], [2.648, 3.426, 21.765], [4.398, 4.84, 22.251], [0.1, 7.839, 15.988], [9.576, 8.786, 19.6], [4.398, 10.087, 22.264], [6.152, 5.952, 21.971], [6.069, 7.368, 19.682], [9.646, 3.422, 21.769], [0.898, 4.837, 22.251], [2.974, 3.155, 19.575], [10.347, 9.035, 17.727], [2.647, 0.7, 21.968], [1.757, 5.96, 18.837], [4.396, 8.713, 23.736], [7.57, 7.22, 14.829], [7.894, 3.465, 23.724], [2.722, 9.296, 19.582], [3.769, 0.009, 12.436], [9.648, 2.171, 23.353], [2.647, 8.674, 21.781], [4.394, 3.468, 23.722], [0.899, 10.086, 22.264], [4.354, 10.197, 20.231], [9.728, 1.26, 17.495], [5.705, 5.911, 18.462], [9.057, 5.846, 18.397], [3.028, 7.411, 19.257], [7.9, 4.838, 22.254], [0.897, 6.272, 23.782], [4.275, 0.708, 14.996], [4.398, 1.029, 23.781], [6.145, 3.428, 21.767], [6.145, 8.675, 21.781], [7.952, 10.053, 20.092], [0.53, 6.01, 17.257], [0.898, 1.028, 23.783], [0.9, 3.466, 23.722], [4.759, 2.171, 19.424], [2.648, 7.419, 23.36], [5.581, 8.837, 18.571], [7.903, 6.272, 23.785], [9.648, 0.695, 21.973], [6.15, 0.7, 21.971], [4.716, 2.8, 13.296], [1.171, 4.474, 20.061], [7.985, 10.257, 12.654], [0.823, 9.897, 20.104], [9.649, 5.95, 21.967], [9.646, 8.671, 21.78], [4.398, 6.273, 23.78], [4.938, 5.027, 16.684], [7.896, 10.085, 22.266], [6.148, 2.176, 23.352], [9.767, 6.115, 10.922], [6.183, 3.822, 19.482], [9.031, 3.094, 15.336], [2.97, 4.508, 18.014], [2.649, 2.176, 23.35], [6.405, 3.735, 17.48], [2.646, 5.952, 21.966], [3.658, 8.64, 14.398], [4.4, 4.623, 20.228], [6.119, 0.473, 19.364], [7.898, 1.026, 23.786], [9.649, 7.418, 23.36], [0.898, 8.713, 23.736], [6.15, 7.421, 23.362], [1.62, 1.913, 18.704], [7.893, 8.712, 23.738], [9.479, 3.933, 17.972], [7.174, 7.927, 12.89], [4.808, 9.538, 16.611], [1.58, 6.926, 15.001], [8.616, 6.699, 16.638], [9.301, 8.108, 14.6], [1.058, 9.625, 15.467], [9.862, 2.352, 19.629], [2.209, 0.33, 14.053], [2.829, 9.943, 17.71], [1.436, 6.71, 12.242], [5.494, 9.366, 13.374], [6.182, 0.532, 17.417], [7.868, 4.852, 20.041], [1.548, 1.652, 15.688], [8.918, 1.596, 12.249], [7.975, 7.469, 19.33], [0.506, 3.661, 16.158], [7.716, 2.077, 16.959], [7.421, 2.096, 19.308], [7.441, 3.954, 14.367]]}, "structure_after_r2SCAN": {"cell_angstrom": [10.5, 10.5, 29.0], "elements": "O Si O O O O Si O O O Si O O O Si O O Si O Si O Si O O O Si O Si Si O Si Si O O O O Si O O O O O Si O O O O O Si Si Si Si O O O O O O O O Si O O Si Si Si O O Si O Si O O Hf O Hf Hf Hf Hf O Hf O Hf Hf O O Hf O Hf O Hf O Hf O O Hf O O O Hf O Hf O O O O O O O O O O Hf O O O O O O O O O O O Hf Hf Hf O Hf O O Hf O O O O Hf O Hf O Hf O O O O Lu O O O O Pm Lu O O Lu O O O Lu O Pm Lu O Lu", "tags": "01010000100110100100010101110100001000111101111011010101101111101001001111221122122112121211222211111221222112212122211112221221111212111222212111111111111111111111", "positions_angstrom": [[2.121, 7.28, 5.214], [6.536, 8.354, 9.894], [10.264, 1.556, 7.949], [6.854, 8.8, 15.013], [2.691, 8.242, 7.703], [8.355, 8.876, 6.768], [4.831, 10.38, 6.098], [0.05, 10.174, 5.988], [4.233, 6.508, 16.088], [6.27, 8.581, 8.336], [0.687, 0.964, 6.725], [3.376, 0.553, 9.87], [1.313, 2.861, 10.089], [10.127, 7.461, 5.585], [0.632, 7.524, 11.285], [0.096, 8.623, 8.001], [5.405, 4.219, 6.364], [5.254, 5.61, 10.184], [1.073, 3.748, 7.554], [0.381, 2.865, 8.708], [3.674, 9.359, 5.519], [5.905, 2.822, 11.633], [3.021, 3.514, 5.691], [6.859, 2.957, 9.601], [0.8, 4.905, 5.23], [3.65, 7.089, 14.674], [8.751, 5.497, 13.504], [5.325, 2.112, 14.557], [0.868, 6.426, 5.798], [3.946, 6.118, 13.379], [1.425, 3.586, 5.978], [3.498, 0.993, 8.32], [4.831, 1.484, 5.623], [4.603, 10.494, 7.69], [5.486, 9.324, 10.747], [6.742, 6.724, 6.606], [9.913, 8.779, 6.538], [4.023, 2.496, 7.922], [5.605, 1.385, 10.927], [2.422, 4.331, 12.08], [8.03, 8.827, 10.298], [7.298, 2.913, 12.501], [6.857, 8.356, 6.85], [3.774, 6.15, 10.682], [10.437, 3.996, 12.327], [9.575, 3.793, 8.978], [5.376, 4.307, 11.16], [1.055, 6.288, 7.416], [3.003, 5.867, 12.066], [9.314, 5.168, 12.004], [1.317, 7.613, 8.306], [8.629, 8.962, 11.807], [0.813, 2.128, 5.575], [10.278, 8.861, 11.689], [2.126, 0.716, 7.468], [5.162, 3.611, 15.255], [1.299, 1.943, 12.683], [6.137, 9.443, 5.854], [9.18, 2.072, 10.771], [1.404, 7.551, 9.884], [4.545, 0.19, 10.924], [6.894, 1.761, 14.796], [6.832, 5.81, 15.34], [5.452, 5.758, 6.977], [8.366, 3.283, 9.997], [3.242, 7.932, 6.186], [4.287, 6.706, 6.37], [6.259, 6.867, 10.478], [4.372, 2.923, 6.379], [5.309, 5.519, 8.584], [1.269, 3.235, 11.671], [8.244, 4.655, 10.982], [11.169, 6.702, 19.041], [1.573, 0.475, 16.986], [3.395, 3.138, 21.437], [5.145, 4.552, 21.923], [0.575, 8.099, 15.643], [10.297, 8.557, 19.288], [5.145, 9.799, 21.936], [6.899, 5.664, 21.643], [6.842, 7.348, 19.387], [10.394, 3.134, 21.441], [1.645, 4.549, 21.923], [3.675, 2.896, 19.307], [11.024, 9.008, 17.473], [3.394, 0.412, 21.64], [2.42, 5.674, 18.348], [5.144, 8.425, 23.408], [8.113, 7.28, 14.635], [8.641, 3.176, 23.396], [3.411, 9.016, 19.252], [3.974, -0.157, 12.388], [10.396, 1.883, 23.025], [3.394, 8.386, 21.453], [5.141, 3.18, 23.394], [1.646, 9.798, 21.936], [5.129, 9.812, 19.906], [10.214, 1.02, 17.388], [6.474, 5.713, 18.383], [9.748, 5.662, 17.931], [3.628, 7.153, 18.854], [8.647, 4.55, 21.926], [1.644, 5.984, 23.454], [4.488, 0.789, 15.026], [5.145, 0.741, 23.453], [6.892, 3.14, 21.439], [6.892, 8.387, 21.453], [8.58, 9.716, 19.784], [1.14, 5.519, 16.857], [1.646, 0.74, 23.455], [1.648, 3.178, 23.394], [5.44, 1.908, 19.154], [3.395, 7.131, 23.032], [6.289, 8.61, 18.099], [8.65, 5.984, 23.456], [10.395, 0.407, 21.645], [6.897, 0.412, 21.642], [4.91, 2.469, 13.006], [1.854, 4.274, 19.693], [8.116, 10.328, 12.541], [1.559, 9.562, 19.836], [10.396, 5.662, 21.638], [10.393, 8.383, 21.452], [5.145, 5.985, 23.452], [5.471, 5.052, 16.646], [8.644, 9.797, 21.938], [6.895, 1.888, 23.024], [9.981, 6.417, 11.28], [6.912, 3.601, 19.165], [9.224, 2.801, 14.721], [3.768, 4.219, 17.746], [3.396, 1.888, 23.022], [7.025, 3.561, 17.133], [3.394, 5.664, 21.638], [4.315, 8.551, 14.451], [5.117, 4.318, 19.932], [6.818, 0.273, 19.05], [8.645, 0.738, 23.458], [10.396, 7.13, 23.032], [1.645, 8.425, 23.408], [6.897, 7.133, 23.034], [2.174, 1.693, 18.617], [8.64, 8.424, 23.41], [9.878, 3.723, 17.264], [7.667, 7.901, 12.663], [5.3, 9.513, 16.316], [2.052, 7.094, 14.874], [9.373, 6.763, 16.301], [9.749, 8.38, 14.316], [1.502, 9.884, 15.185], [10.43, 2.513, 19.154], [2.592, 0.663, 13.88], [3.381, 9.822, 17.457], [1.807, 6.978, 12.257], [5.983, 9.348, 13.148], [6.789, 0.403, 17.134], [8.738, 4.478, 19.677], [1.889, 1.971, 15.626], [9.137, 1.693, 12.722], [8.724, 7.202, 18.995], [0.676, 3.795, 15.242], [8.31, 1.858, 16.602], [8.103, 1.881, 19.0], [7.418, 3.949, 14.389]]}, "notes_on_the_results": {"known_limit": "Where our DFT code holds a lanthanide's 4f shell in the core, it uses pslibrary's PAW files with an added f projector. That projector was set by agreement with VASP, so a repeat in VASP isn't wholly independent. "}, "run_times": ["melt and quench of 2 cells with the learned potential PET-MAD, 64 runs (164 atoms): 2,552 to 5,030 s each on 4 vCPUs (AMD EPYC, Intel Xeon).", "r²SCAN relaxation in our DFT code, 128 runs (164 atoms): 147 to 1,136 s each on 16 vCPUs (AMD EPYC, Intel Xeon).", "HSE06 single point in our DFT code, 4 runs (164 atoms): 464 to 1,301 s each on 16 vCPUs (AMD EPYC, Intel Xeon)."]}